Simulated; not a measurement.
{"formula": "Ti4RhCu", "space_group": "P4/mmm", "property": "electric field gradients and quadrupole couplings", "method": {"name": "r²SCAN", "program": "dft", "known_error": "In our tests on 74 crystals, 83 quadrupole couplings of various elements lay typically 10% from the measured ones, and within 25% four times in five, though small ones can be far off."}, "notes": ["The gradients are for atoms at rest. Vzz is the tensor's principal value of largest size. A coupling is the size of eQVzz/h, for the isotope's tabulated quadrupole moment Q (Stone, IAEA, INDC(NDS)-0833, 2021). A site's number counts its element's sites in the structure's order."], "caution": "Some of these results are doubtful; see the notes after them.", "structure": {"cell": {"a": 3.01, "c": 10.127}, "sites": [["Ti", "2g", 0, 0, 0.3368], ["Ti", "2h", 0.5, 0.5, 0.1587], ["Rh", "1a", 0, 0, 0], ["Cu", "1d", 0.5, 0.5, 0.5]], "relaxed_in": "r²SCAN", "starting_structure": "a calculated one from the Open Quantum Materials Database"}, "values": {"sites": {"Ti1": {"Vzz_1e21_V_per_m2": 1.24, "asymmetry": 0.0, "isotope": "49Ti", "quadrupole_coupling_size_MHz": 7.39, "highest_NQR_line_MHz": 1.58}, "Ti2": {"Vzz_1e21_V_per_m2": -0.36, "asymmetry": 0.0, "isotope": "49Ti", "quadrupole_coupling_size_MHz": 2.16, "highest_NQR_line_MHz": 0.463}, "Rh": {"Vzz_1e21_V_per_m2": 0.83, "asymmetry": 0.0}, "Cu": {"Vzz_1e21_V_per_m2": -4.55, "asymmetry": 0.0, "Vzz_axis": "along c", "isotope": "63Cu", "quadrupole_coupling_size_MHz": 24.2, "highest_NQR_line_MHz": 12.1}}}, "ground_state": {"method": "r²SCAN", "program": "dft", "energy_above_hull_meV_per_atom": 17, "magnetic_order": "none"}, "notes_on_the_results": {"notes": ["By Löwdin's projections, Cu's d orbitals hold 9.67 electrons, and dxy + dx²−y² − (dxz + dyz)/2 − dz² is −0.02, with z along the axis of Vzz. These counts move charge from anions to cations, so they compare only between sites with like neighbours, and to about 0.03 electron. A positive imbalance makes Vzz more positive, but uneven p orbitals, which aren't counted, often outweigh it.", "At Ti1, Ti2 and Rh, a coarser mesh of k-points may change the gradient by up to a quarter, or by 0.04 × 10²¹ V/m² where it is small."]}, "run_times": {"this_property": ["r²SCAN single point with electric field gradients (6 atoms, 4,332 k-points): 13 s on 16 vCPUs (AMD EPYC).", "r²SCAN single point with electric field gradients (6 atoms, 2,048 k-points): 19 s on 4 vCPUs (AMD EPYC).", "r²SCAN single point (6 atoms, 972 k-points): 15 s on 4 vCPUs (AMD EPYC).", "Together these used 5.7 vCPU-minutes."]}}